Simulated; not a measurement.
{"formula": "Ag5Au2Ge", "space_group": "Pbam", "property": "plasma frequency and Fermi velocity", "method": {"name": "r²SCAN", "program": "The DFT code and BoltzTraP2 26.3.1", "known_error": "In our tests on 28 metals, its plasma frequencies missed the measured ones by 13% in the median and were mostly too high, most of all in the magnets Fe and FeSn, at 1.7 and 2.6 times the measured."}, "notes": ["BoltzTraP2 interpolated the bands from 6182 irreducible k-points. The sums over the Fermi surface are at 300 K, without spin–orbit coupling. The plasma frequency is Drude's, unscreened. All electrons are taken to have one mean free path λ, which isn't calculated. Correlations that make electrons heavier are left out."], "structure": {"cell": {"a": 5.811, "b": 11.662, "c": 4.1}, "sites": [["Ag", "2a", 0, 0, 0], ["Ag", "4g", 0.0275, 0.2512, 0], ["Ag", "4h", 0.2261, 0.8708, 0.5], ["Au", "4h", 0.2286, 0.6206, 0.5], ["Ge", "2c", 0, 0.5, 0]], "relaxed_in": "r²SCAN", "starting_structure": "a calculated one from the Alexandria database"}, "values": {"plasma_frequency_eV": 5.83, "rms_fermi_velocity_1e5_m_per_s": 8.88, "resistivity_times_mean_free_path_1e-16_ohm_m2": 13.6, "lowest_plasma_frequency_eV": 5.53, "highest_plasma_frequency_eV": 6.21, "resistivity_times_mean_free_path_along_best_axis_1e-16_ohm_m2": 12.6, "resistivity_times_mean_free_path_along_worst_axis_1e-16_ohm_m2": 14.8}, "ground_state": {"method": "r²SCAN", "program": "dft", "energy_above_hull_meV_per_atom": 78, "magnetic_order": "none"}, "notes_on_the_results": {"notes": ["The plasma frequency is 6.21 eV along c, 5.73 along a and 5.53 along b, with a root mean square of 5.83. On their own k-mesh, these sums have 0.29 states per eV and atom at the Fermi level.", "The resistivity times λ is 12.6 × 10⁻¹⁶ Ω m² along c, 13.5 along a and 14.8 along b, with a harmonic mean of 13.6."]}, "run_times": {"this_property": ["r²SCAN single point with band energies, 24 runs (16 atoms, 180 k-points): from 8 s (bands at 56 k-points) to 2.3 min (bands at 618 k-points) on 16 vCPUs, summing to 22 min.", "BoltzTraP2, band interpolation and Boltzmann transport, 5 runs (16 atoms, 8 bands): from 13 s (56 irreducible k-points) to 69 s (2,208 irreducible k-points) on 4 vCPUs (AMD EPYC), summing to 2.4 min.", "BoltzTraP2, band interpolation and Boltzmann transport (16 atoms, 8 bands, 6,182 irreducible k-points): 2.5 min on 32 vCPUs (AMD EPYC).", "Together these used 7.5 vCPU-hours."]}}